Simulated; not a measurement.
{"formula": "Na(C2H5O2N)(NO3)", "space_group": "Cc", "property": "Seebeck coefficient against doping and temperature", "of": {"carriers": "holes"}, "method": {"name": "Boltzmann equation at a constant relaxation time, on HSE06's bands with spin–orbit coupling, as our own script fitted them to its levels and r²SCAN's", "program": "The DFT code and BoltzTraP2 26.3.1", "known_error": "In our only tests with gaps over 1 eV in r²SCAN, on three oxides and TiCoSb, whose gaps reach 2.2 eV, it fell short of all 14 measured coefficients, typically by a third."}, "notes": ["BoltzTraP2 interpolated the bands from 101 k-points that symmetry leaves distinct, and misses further points near the edges by about 1 meV.", "Each mass is that of one parabolic band with as many holes and the same conductivity or Seebeck coefficient.", "While one sign of carrier conducts, the coefficient depends on how the relaxation time changes with energy, and not on its length. The second set of values has scattering in proportion to the density of states, which in doped crystals missed measurements by more, nearly always falling short, and sometimes had the wrong sign.", "The highest power factor is sought among the dopings of 10¹⁷ to 10²¹ per cm³ that give the coefficient the carriers' own sign, and leave the Fermi level within 0.5 eV of the gap.", "Doping only moves the Fermi level in the static crystal's bands, which is crude at 10²¹ per cm³. Phonon drag and polarons are left out, and whether the crystal can be so doped or so heated isn't calculated.", "The remaining notes are on the crystal's structure and ground state.", "The gap in r²SCAN is typically 20 to 30% too narrow, by our tests."], "caution": "Some of these results are doubtful; see the notes after them.", "values": {"net_doping_per_cm3": [1e+18, 1e+19, 1e+20, 1e+21], "seebeck_coefficient_microvolt_per_K": {"300 K": [683, 485, 287, 92], "600 K": [734, 535, 336, 136], "900 K": [762, 564, 365, 165]}, "seebeck_coefficient_with_scattering_by_density_of_states_microvolt_per_K": {"300 K": [670, 472, 274, 77], "600 K": [715, 516, 317, 114], "900 K": [740, 542, 343, 140]}, "seebeck_coefficient_by_axis_microvolt_per_K": {"best conducting": {"300 K": [682, 483, 285, 98], "600 K": [741, 542, 344, 146], "900 K": [771, 573, 374, 175]}, "second": {"300 K": [685, 486, 288, 85], "600 K": [725, 526, 327, 124], "900 K": [751, 552, 354, 152]}, "third": {"300 K": [798, 599, 403, 211], "600 K": [852, 653, 453, 241], "900 K": [852, 654, 455, 247]}}, "conductivity_over_relaxation_time_1e18_per_ohm_m_s": {"300 K": [0.0073, 0.073, 0.73, 6.5], "600 K": [0.0058, 0.058, 0.58, 5.0], "900 K": [0.0044, 0.044, 0.43, 3.8]}, "conductivity_over_relaxation_time_by_axis_1e18_per_ohm_m_s": {"best conducting": {"300 K": [0.011, 0.11, 1.1, 9.8], "600 K": [0.0091, 0.091, 0.9, 8.1], "900 K": [0.007, 0.07, 0.7, 6.2]}, "second": {"300 K": [0.011, 0.11, 1.1, 9.7], "600 K": [0.0084, 0.084, 0.82, 7.0], "900 K": [0.006, 0.06, 0.59, 5.0]}, "third": {"300 K": [2.5e-05, 0.00025, 0.0026, 0.044], "600 K": [5.5e-05, 0.00055, 0.0056, 0.07], "900 K": [6.7e-05, 0.00067, 0.0068, 0.073]}}, "fermi_level_below_the_valence_band_top_eV": {"300 K": [-0.16, -0.1, -0.03, 0.06], "600 K": [-0.35, -0.23, -0.11, 0.03], "900 K": [-0.57, -0.39, -0.21, -0.01]}, "conductivity_mass_in_electron_masses": {"300 K": [3.8, 3.8, 3.9, 4.3], "600 K": [4.8, 4.8, 4.9, 5.6], "900 K": [6.5, 6.5, 6.6, 7.5]}, "seebeck_mass_in_electron_masses": {"300 K": [4.4, 4.3, 4.2, 3.2], "600 K": [3.2, 3.2, 3.2, 2.7], "900 K": [2.7, 2.7, 2.6, 2.4]}, "highest_power_factor_over_relaxation_time_1e10_W_per_m_K2_s": {"300 K": 8.0, "600 K": 11, "900 K": 11}, "doping_at_that_power_factor_per_cm3": {"300 K": 4e+20, "600 K": 5e+20, "900 K": 7e+20}, "seebeck_coefficient_at_that_power_factor_microvolt_per_K": {"300 K": 175, "600 K": 190, "900 K": 196}, "gap_of_these_bands_eV": 5.38}, "structure": {"cell": {"a": 14.257, "b": 5.23, "c": 9.041, "beta": 119.05}, "sites": [["Na", "4a", 0, 0.2454, 0], ["C", "4a", 0.2216, 0.3073, 0.7894], ["C", "4a", 0.2416, 0.4084, 0.2853], ["O", "4a", 0.0083, 0.0333, 0.277], ["O", "4a", 0.1835, 0.2959, 0.1479], ["O", "4a", 0.3158, 0.3088, 0.4169], ["O", "4a", 0.4831, 0.2378, 0.9551], ["O", "4a", 0.4901, 0.0542, 0.7456], ["N", "4a", 0.2855, 0.1978, 0.9607], ["N", "4a", 0.4938, 0.2529, 0.8253], ["H", "4a", 0.1369, 0.271, 0.7438], ["H", "4a", 0.2436, 0.2099, 0.7039], ["H", "4a", 0.2473, 0.2233, 0.0324], ["H", "4a", 0.2989, 0.0034, 0.9513], ["H", "4a", 0.3584, 0.2875, 1.0208]], "relaxed_in": "r²SCAN", "starting_structure": "a measured one from the Crystallography Open Database"}, "ground_state": {"method": "r²SCAN", "program": "dft", "energy_above_hull_meV_per_atom": 343, "magnetic_order": "none"}, "notes_on_the_results": {"notes": ["The bands are r²SCAN's, corrected by a fit to HSE06's own levels at 37 k-points. Near the edges the fit misses a point that is left out of it by about 1 meV, on average.", "The bands have a gap of 5.38 eV, against a gap of 3.88 eV in r²SCAN with spin–orbit coupling.", "Within 0.3 eV of their top, the valence bands have maxima at Γ (one valley) and at the zone-boundary point k = (1, 0, −0.5) (one valley, in one spin–orbit branch, 0.16 eV lower). Here k is in the reciprocal axes of the conventional cell. Valleys with a barrier of under 15 meV between them count as one. Where the coupling parts the spins, a valley that is named for a point may lie beside it.", "The values without an axis are for grains of all orientations side by side. In so low a symmetry the axes are the conductivity's principal ones, which are found anew at each doping and temperature. It can conduct under 5% as well along the third as it does at best, so the coefficient there is of little use."]}, "run_times": {"this_property": ["r²SCAN+SOC single point with band energies, 4 runs (30 atoms, 36 k-points): from 16 s (bands at 7 k-points) to 51 s (bands at 81 k-points) on 16 vCPUs (AMD EPYC), summing to 1.9 min.", "Gaussian-process model of a hybrid's correction to the bands, 3 runs: 1 to 2 s each on 4 vCPUs (Intel Xeon), summing to 4 s.", "HSE06+SOC single point with band energies, 2 runs (30 atoms, 16 k-points, light settings): 3.2 min (bands at 12 k-points) and 6.0 min (bands at 18 k-points) on 16 vCPUs (AMD EPYC).", "BoltzTraP2, band interpolation and Boltzmann transport (30 atoms, 18 bands, 101 irreducible k-points): 5 s on 4 vCPUs (Intel Xeon).", "BoltzTraP2, band interpolation and search for valleys (30 atoms, 18 bands, 101 irreducible k-points): 2 s on 4 vCPUs (Intel Xeon).", "Together these used 3.0 vCPU-hours."]}}